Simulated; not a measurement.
{"formula": "Cs3Ag2SrBr9", "space_group": "P-3m1", "property": "relaxed structure and formation energy", "method": {"name": "r²SCAN+rVV10", "program": "dft", "known_error": "On compounds with a large volume per atom in our tests, it missed measured formation enthalpies by 0.06 eV per atom and volumes by 1.7% on average. Its competing phases and elements may have used any of our builds. Put on one zero, their energies agreed within 0.13 meV per atom in nine of ten, but about one magnetic run in fifty ended in another state."}, "notes": ["A learned potential took the relaxation's first steps, and DFT finished it. No distortion of lower symmetry was looked for, except any that an order of spins or orbitals brings, so the crystal may be unstable against one.", "The hull is built from a list of measured and predicted phases of these elements, in the same method. Most of those were relaxed by a learned potential and then loosely by DFT, which in a few left the potential's cell as it was.", "In our tests the cohesive energies of 22 transition metals missed by 0.4 eV per atom on average, and a compound carries its elements' errors in proportion.", "The states at the Fermi level are averaged over about 0.1 eV.", "A label such as Cs1 counts that element's sites, in the structure's order.", "The formation energy is relative to bcc Cs, fcc Ag, fcc Sr (ferromagnetic in r²SCAN+rVV10, unlike the real metal; the moments lower that metal by about 8 meV per Sr atom) and solid Br₂.", "Our list of phases has no other structure of this formula, so none was compared."], "caution": "Some of these results are doubtful; see the notes after them.", "structure": {"cell": {"a": 7.813, "c": 9.681}, "sites": [["Cs", "1a", 0, 0, 0], ["Cs", "2d", "1/3", "2/3", 0.3304], ["Ag", "2d", "1/3", "2/3", 0.8492], ["Sr", "1b", 0, 0, 0.5], ["Br", "3e", 0.5, 0, 0], ["Br", "6i", 0.1733, 0.8267, 0.6823]], "relaxed_in": "r²SCAN+rVV10", "before_relaxation": {"source": "a calculated one from the Alexandria database", "space_group": "P-3m1", "cell": {"a": 7.984, "c": 9.897}, "sites": [["Cs", "1a", 0, 0, 0], ["Cs", "2d", "1/3", "2/3", 0.3286], ["Ag", "2d", "1/3", "2/3", 0.8477], ["Sr", "1b", 0, 0, 0.5], ["Br", "3e", 0.5, 0, 0], ["Br", "6i", 0.1729, 0.8271, 0.682]]}}, "values": {"formation_energy_eV_per_atom": -1.447, "energy_above_hull_meV_per_atom": 56, "cohesive_energy_eV_per_atom": 3.04, "band_gap_eV": 0.0, "states_at_fermi_level_per_eV_per_atom": 0.3, "unenhanced_sommerfeld_coefficient_mJ_per_K2_per_mol_of_atoms": 0.7, "density_g_per_cm3": 4.61, "volume_Å3_per_atom": 34.12, "magnetic_order": "none", "dimensions_of_bonding": 3, "is_polar": false, "nearest_neighbours_Å": {"Ag–Br": 2.69, "Sr–Br": 2.94, "Cs–Br": 3.87}, "neighbours": {"Cs1": "12 Br (6 at 3.87 and 6 at 3.91 Å) [CsBr₁₂ cuboctahedron]", "Cs2": "12 Br (9 at 3.91 and 3 at 4.04 Å) [CsBr₁₂ cuboctahedron]", "Ag": "6 Br (3 at 2.69 and 3 at 2.70 Å) [AgBr₆ octahedron]", "Sr": "6 Br at 2.94 Å [SrBr₆ octahedron]", "Br1": "2 Ag at 2.69 Å (180° apart) and 4 Cs at 3.91 Å", "Br2": "1 Ag at 2.70 Å, 1 Sr at 2.94 Å and 4 Cs (1 at 3.87, 2 at 3.91 and 1 at 4.04 Å)"}, "lowest_mixture_of_other_formulas": [{"formula": "CsAgBr3", "space_group": "Pm-3m", "share_of_atoms": 0.667, "formation_energy_eV_per_atom": -1.103, "structure_is_from": "the Materials Project"}, {"formula": "CsSr2Br5", "space_group": "P2_1/c", "share_of_atoms": 0.267, "formation_energy_eV_per_atom": -2.363, "structure_is_by_analogy": true}, {"formula": "CsBr", "space_group": "Pm-3m", "share_of_atoms": 0.067, "formation_energy_eV_per_atom": -2.06, "structure_is_from": "the Materials Project"}], "energy_above_that_mixture_meV_per_atom": 56}, "notes_on_the_results": {"notes": ["Through its 6 Br, Ag shares corners with 3 Ag (Ag–Br–Ag 180°) and 3 Sr. Through its 6 Br, Sr shares corners with 6 Ag. That count leaves out Cs.", "No lower state came from starting with parallel or opposed spins.", "Its Fermi level lies about 0.2 eV below a gap of about 3.2 eV, with 2 holes between them for every 15 atoms.", "By the formula's charges, there are holes on its Ag or its anions, which r²SCAN+rVV10 may spread too far. So the real crystal may have moments or a gap, as most other salts with such holes do in our calculations."]}, "run_times": {"relaxation_and_ground_state": ["The learned potential PET-MAD, first guess at the structure, which DFT may not use (15 atoms): 11 s on 4 vCPUs (AMD EPYC).", "r²SCAN+rVV10 single point, 8 runs (15 atoms): from 9 s (36 k-points, light settings) to 36 s (36 k-points, spin-polarised, light settings) on 4 vCPUs (Intel Xeon), summing to 2.9 min.", "r²SCAN+rVV10 single point, 5 runs: from 15 s to 25 s (both of those: 30 atoms, 32 k-points, spin-polarised, light settings) on 16 vCPUs (Intel Xeon), summing to 97 s.", "r²SCAN+rVV10 relaxation (15 atoms, 100 k-points, 5 steps): 19 s on 16 vCPUs (Intel Xeon).", "r²SCAN+rVV10 single point with band energies (15 atoms, 100 k-points, bands at 84 k-points): 40 s on 16 vCPUs (Intel Xeon).", "Together these used 54 vCPU-minutes."]}}